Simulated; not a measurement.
{"film": "amorphous Ga–Zn oxide (Ga:Zn = 1:2)", "defect": "one added H", "method": "Plane-wave PAW DFT in VASP 6.6.1, with the potentials In_d, Ga_d_GW, Zn, O and H, at 450 eV, in a periodic amorphous cell of about 72 metal atoms, made self-consistent at the one k-point (¼, ¼, ¼). Each run begins with a rough one in PBEsol, which in a charged cell gives a BRMIX warning, as it starts from neutral atoms. Every run is a single point at a structure that r²SCAN relaxed in our DFT code, in a cell that a learned potential had quenched. A defect's structure is a minimum from a search about one site. It needn't be the lowest there, nor its charge the stable one. The cell has one defect for about 100 O, and a uniform background cancels any charge. Its O are matched to the perfect film's by the least movement, which also names any vacant site, and a distance from the defect is from the nearest of that site and its H. r²SCAN and LAK are meta-GGAs, and HSE06 is a screened hybrid. A shift is a core electron's binding energy, as XPS sees it, less its element's mean in the perfect cell. An initial-state shift has no hole, and is that of the depth of r²SCAN's 1s level, for the metals too. A shift with the hole comes from the cost in total energy of taking an electron from one atom's O 1s, In 3d, Ga 2p or Zn 2p shell and out of the cell, while the valence electrons relax, without spin, and the atoms and the other core electrons are held. That cost less the 1s level's depth is set against its mean over eight O, or two atoms of that metal, drawn at random from the perfect cell, and the difference is added to the initial-state shift. A defect's cell is aligned with the perfect one on the levels of the half of the atoms that lie furthest from the defect. The atoms described are any hydroxyl's O, the nearest metal to any H on metal and, where electrons are trapped, the nearby metal or pair of metals whose spheres gain most s electrons in r²SCAN. Beside an H, those must also match the metals that hold the electrons in our DFT code. If that leaves no O or no metal, the most changed one is added, which is that within 4 Å whose 1s level the defect moves most, up or down. In, Ga and Zn count as bonded to O within 2.65, 2.35 and 2.5 Å, and to H within 2.45, 2.2 and 2.25, and H to O within 1.3.", "film's_making": "The film is modelled by 7 cubic, periodic and stoichiometric cells of 156 atoms, with no surface and no hydrogen of their own. A learned potential cooled each from a melt, at 30 K/ps from 1,900 to 700 K, at no pressure. Most compositions were cooled more slowly, but those like this one then tend to crystallise. 1 more of this film's cells was dropped for beginning to crystallise. r²SCAN relaxed the cells to zero pressure, though a cube keeps a shear stress of about 1 GPa, and aged them: it put a vacancy (neutral, and +2) or a proton at each O, or a hydride beside each metal atom, relaxed, undid that and relaxed again, and kept any form that was over 0.04 eV lower with no O–O or metal–metal bond. A wider search can still find lower ones. A sputtered or ALD film isn't made so, and its structure may differ.", "known_errors": "An initial-state shift can have the wrong sign beside a defect: in our first 450 or so defects, r²SCAN's hole added 0.4 to 1.0 eV at a hydroxyl, and took 0.3 to 1.0 eV from a metal with trapped electrons, 0.2 ± 0.1 from a hydride's metal and 0.1 ± 0.2 from an O beside a vacancy. Beside a charged defect that was alone, with no free carriers, the shifts would be roughly 0.2 eV higher for each positive charge and lower for each negative one, which can be 100% of them, and that isn't added. The few drawn atoms leave the zero of the shifts with a hole unsure by about 0.04 eV, or 8% of a shift of 0.5 eV. In five defects' cells, a cutoff of 600 eV or four k-points moved r²SCAN's shifts by at most 0.01 eV, or 2% of their mean size. Between gases, such shifts were within about 5% of those of PySCF with all electrons, though each metal had only two or three gases. No larger cell was tried, and no second code has repeated a film.", "lab_check": "Against hydroxyls' measured O 1s shifts in eight crystalline hydroxides and oxyhydroxides, r²SCAN's were 14% (0.16 eV) off on average, mostly too small, which passes our bar of 25%. LAK's and HSE06's were 12% off. In amorphous InGaZnO₄, ZnGa₂O₄ and ZnAl₂O₄, seven separations of O 1s from a metal's line, less the same in that metal's own oxide, were 92% (0.23 eV) off in r²SCAN, which misses that bar, though the sources themselves scatter by 0.1 to 0.3 eV. The shifts of metal–metal bonds in GaSe and InSe had the right sign and were 33% too small, but are too few for a test. No shift at a vacancy or a hydride was checked.", "series": "XPS shifts: added H atoms in amorphous Ga–Zn oxide (Ga:Zn = 1:2)", "cell": {"name": "cell 2, site 131", "atoms_with_no_defect": "Ga24 Zn48 O84", "side_Å": 12.45, "film's_density_g/cm³": 5.14}, "charge": "−1", "hydrogen_is": "a hydroxyl", "atoms_within_4_Å_of_the_defect_or_described_below,_by_their_numbers_in_this_cell,_xyz_in_Å": "H 156: 0.00 0.00 0.00; O 79: 0.03 -0.33 -0.98; O 98: -0.03 0.16 1.42; Zn 53: 1.83 -1.15 -0.84; Zn 26: -1.71 -1.40 -1.05; Ga 0: -0.65 1.87 1.67; Ga 18: -0.70 -1.41 2.09; O 84: -1.40 2.38 -0.64; Ga 2: 1.27 0.88 -2.43; O 143: -1.53 -2.38 0.73; Ga 23: -1.85 1.52 -2.20; O 110: -2.93 0.11 -1.61; O 96: 2.98 -1.46 0.73; O 131: -0.45 0.93 -3.29; O 81: 1.46 2.65 -1.67; O 152: -2.57 1.77 1.55; O 112: 1.32 -2.92 -1.49; O 146: 0.37 3.38 1.17; O 129: 3.20 1.55 0.84; Zn 29: -3.60 0.68 0.16; Zn 59: 0.08 3.64 -0.72; O 104: -1.22 -2.24 -2.88; O 72: 0.52 -2.52 2.89; Zn 69: 2.28 -1.85 2.62; Zn 31: 3.69 -0.08 -2.30", "about_this_form": ["A wider search in r²SCAN has since found a lower form at this site and charge.", "Its H is bonded as at charge +1, and metals nearby trap the two further electrons. Except in Ga-rich films with no In, such forms nearly always lie over their site's form at +1 in HSE06, even with the Fermi level at the conduction edge."], "atoms": [{"line": "O 1s of atom 79", "is": "a hydroxyl's O", "neighbours_(and_how_many_O_each_metal_has)": "Zn at 1.98 Å (3 O), Zn at 2.05 Å (5 O), Ga at 2.26 Å (4 O); H at 1.033 Å", "from_the_defect_Å": 1.03, "in_the_perfect_film": "Ga at 1.78 Å (4 O), Zn at 1.92 Å (4 O), Zn at 1.96 Å (4 O)", "moved_from_there_Å": 2.24, "initial-state_shift_in_r²SCAN_eV": -0.2, "of_which_the_change_from_the_perfect_film_eV": -0.09, "shift_with_the_hole_eV": {"r²SCAN": 0.02, "LAK": 0.09, "HSE06": -0.01}}, {"line": "Zn 2p of atom 53", "is": "a metal with a share of the trapped electrons", "neighbours": "O at 1.95, 1.98 and 1.98 Å; nearest metal Zn at 2.59 Å", "from_the_defect_Å": 2.32, "in_the_perfect_film": "O at 1.92, 2.00, 2.03 and 2.05 Å; nearest metal Ga at 3.05 Å", "moved_from_there_Å": 0.74, "s_electrons_gained_in_r²SCAN": 0.07, "initial-state_shift_in_r²SCAN_eV": 0.82, "of_which_the_change_from_the_perfect_film_eV": 0.64, "shift_with_the_hole_eV": {"r²SCAN": 0.26, "LAK": 0.21, "HSE06": 0.27}}, {"line": "Zn 2p of atom 31", "is": "a metal with a share of the trapped electrons", "neighbours": "O at 1.94, 2.03 and 2.07 Å; nearest metal Zn at 2.59 Å", "from_the_defect_Å": 4.35, "in_the_perfect_film": "O at 1.90, 1.96, 2.00 and 2.09 Å; nearest metal Zn at 2.69 Å", "moved_from_there_Å": 0.3, "s_electrons_gained_in_r²SCAN": 0.06, "initial-state_shift_in_r²SCAN_eV": 0.71, "of_which_the_change_from_the_perfect_film_eV": 0.74, "shift_with_the_hole_eV": {"r²SCAN": -0.03, "LAK": -0.07, "HSE06": -0.07}}], "other_atoms_within_4_Å": {"columns": "the atom (and its neighbours), its distance from the defect in Å, its initial-state shift in r²SCAN, and the change in that from the perfect film, in eV", "rows": ["O 98 (Ga2, was Ga2Zn) 1.43 -0.54 -0.93", "Zn 26 (5 O, was 4 O) 2.45 -0.20 -0.47", "Ga 0 (4 O, was 5 O) 2.59 0.10 -0.36", "Ga 18 (4 O) 2.62 -0.17 -0.25", "O 84 (GaZn2, was Ga2Zn2) 2.83 -0.42 -0.42", "Ga 2 (4 O) 2.88 0.41 0.21", "O 143 (GaZn3) 2.92 0.17 -0.15", "Ga 23 (4 O) 3.26 -0.34 -0.10", "O 110 (GaZn3) 3.34 0.20 -0.28", "O 96 (GaZn3) 3.40 0.47 0.22", "O 131 (Ga2Zn2, was Ga2Zn) 3.44 0.14 -0.16", "O 81 (Ga2Zn2) 3.45 -0.01 -0.22", "O 152 (GaZn3) 3.49 0.30 -0.08", "O 112 (Ga2Zn) 3.54 0.46 -0.01", "O 146 (GaZn2) 3.60 -0.07 0.11", "O 129 (GaZn2) 3.66 -0.40 -0.01", "Zn 29 (4 O) 3.67 0.24 -0.04", "Zn 59 (4 O) 3.71 -0.06 -0.29", "O 104 (Ga2Zn2) 3.85 0.26 0.01", "O 72 (GaZn2) 3.87 -0.16 -0.07", "Zn 69 (4 O) 3.94 0.14 0.08"]}, "initial-state_shifts_in_r²SCAN_of_the_cell's_83_O_other_than_a_hydroxyl's": {"mean_change_from_the_perfect_film_of_the_13_within_4_Å_eV": -0.15, "greatest_eV": {"here": 0.89, "at_the_same_sites_in_the_perfect_film": 0.9}, "number_over_+0.8_eV": {"here": 3, "at_the_same_sites_in_the_perfect_film": 3}}, "rough_addition_to_the_shifts_beside_the_defect_if_it_were_alone,_with_no_background_or_free_carriers,_as_a_point_charge_in_the_film's_calculated_static_permittivity_eV": -0.26, "mean_seconds_for_one_hole_on_16_vCPUs,_with_the_last_two_starting_from_r²SCAN's_orbitals": {"the start in PBEsol": 265, "r²SCAN": 353, "LAK": 380, "HSE06": 2880}, "run_times": ["r²SCAN ground state, with core levels and field gradients, in VASP, 2 runs (156 to 157 atoms): 391 to 499 s each on 16 vCPUs (Intel Xeon).", "single points with a core hole in r²SCAN, then LAK, then HSE06, in VASP, 3 runs (157 atoms): 3,335 to 4,727 s each on 16 vCPUs (AMD EPYC).", "LAK ground state, with core levels and field gradients, in VASP (157 atoms): 426 s on 16 vCPUs (Intel Xeon).", "HSE06 ground state, with core levels and field gradients, in VASP (157 atoms): 5,154 s on 16 vCPUs (AMD EPYC)."]}